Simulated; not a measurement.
{"series": "Ions by the loss of Cl from HfCpₙCl2, in the gas", "what_changes": "the number of Cp ligands, n", "about": "These values are gathered from the members' own records, and the series may have further members that aren't given here. A pair of members is compared in the methods that have both. The methods disagree on it if two put it in opposite orders, each by more than any stated margin, and it's otherwise too close to tell if one is within that margin. Signs are counted likewise. A percentage is null where the mean size is within the margin. Agreement between methods doesn't show that they're right.", "quantities": [{"quantity": "the threshold at 0 K of dissociative attachment, with the electron on what is lost, in eV", "methods_and_checks": ["A threshold is the least energy that an electron has to bring for the parts at rest, with no barrier or resonance calculated, and a negative one means that the step gives out energy. Single points in PySCF, in a triple-zeta basis with diffuse functions (quadruple zeta for CCSD(T)), on ωB97X-D3(BJ) structures, with a shared spin–orbit shift and, unless the value is vertical, zero-point energy. A member may never have been made. Each ion has the lowest form that any start reached. Other isomers weren't searched for, and may lie lower. Thresholds of attachment aren't checked against measurements."], "members": [{"member": "e⁻ + HfCl2 → HfCl + Cl⁻", "note": "In the reference determinant of CCSD(T), HfCl2 is a mixture of spins (⟨S²⟩ is 0.51, against 0.00 for a pure singlet), which makes CCSD(T) and B2GP-PLYP-D3(BJ) less sure. In the reference determinant of B2GP-PLYP-D3(BJ), HfCl is a mixture of spins (⟨S²⟩ is 0.90, against 0.75 for a pure doublet), which makes B2GP-PLYP-D3(BJ) less sure.", "ωB97M-V": 1.67, "PBE0-D3(BJ)": 1.73, "r²SCAN-D4": 1.83, "B2GP-PLYP-D3(BJ)": 1.73, "CCSD(T)": 1.63}, {"member": "e⁻ + HfCpCl2 → HfCpCl + Cl⁻", "note": "The methods disagree on the spin of HfCpCl: the triplet is lower in r²SCAN-D4, by up to 0.03 eV. The relaxed HfCpCl is taken as the singlet in every method. In ωB97M-V, HfCpCl is a mixture of spins (⟨S²⟩ is 0.45, against 0.00 for a pure singlet), and no energy is corrected for that.", "ωB97M-V": 1.59, "PBE0-D3(BJ)": 1.72, "r²SCAN-D4": 1.8, "B2GP-PLYP-D3(BJ)": 1.78, "CCSD(T)": 1.69}, {"member": "e⁻ + HfCp2Cl2 → HfCp2Cl + Cl⁻", "ωB97M-V": 1.08, "PBE0-D3(BJ)": 1.05, "r²SCAN-D4": 1.03, "B2GP-PLYP-D3(BJ)": 1.21}], "agreement": {"margin": 0.05, "all methods": {"on_each_member's_sign": {"agree": 3, "disagree": 0}, "on_each_pair's_order": {"agree": 2, "disagree": 1}}, "PBE0-D3(BJ) against ωB97M-V": {"on_each_member's_sign": {"agree": 3, "disagree": 0}, "on_each_pair's_order": {"agree": 2, "disagree": 0, "too_close_to_tell": 1}, "mean_difference": 0.0533, "mean_absolute_difference_as_percent_of_the_mean_size": 5.1, "mean_absolute_difference_in_changes_between_members_as_percent_of_their_mean_size": 27.1}, "r²SCAN-D4 against ωB97M-V": {"on_each_member's_sign": {"agree": 3, "disagree": 0}, "on_each_pair's_order": {"agree": 2, "disagree": 0, "too_close_to_tell": 1}, "mean_difference": 0.107, "mean_absolute_difference_as_percent_of_the_mean_size": 9.7, "mean_absolute_difference_in_changes_between_members_as_percent_of_their_mean_size": 44.1}, "B2GP-PLYP-D3(BJ) against ωB97M-V": {"on_each_member's_sign": {"agree": 3, "disagree": 0}, "on_each_pair's_order": {"agree": 2, "disagree": 0, "too_close_to_tell": 1}, "mean_difference": 0.127, "mean_absolute_difference_as_percent_of_the_mean_size": 8.8, "mean_absolute_difference_in_changes_between_members_as_percent_of_their_mean_size": 22.0}, "CCSD(T) against ωB97M-V": {"on_each_member's_sign": {"agree": 2, "disagree": 0}, "on_each_pair's_order": {"agree": 0, "disagree": 1}, "mean_difference": 0.03, "mean_absolute_difference_as_percent_of_the_mean_size": 4.3, "mean_absolute_difference_in_changes_between_members_as_percent_of_their_mean_size": 175.0}}}, {"quantity": "the threshold at 0 K of dissociative ionisation, in eV", "methods_and_checks": ["A threshold is the least energy that an electron has to bring for the parts at rest, with no barrier or resonance calculated, and a negative one means that the step gives out energy. Single points in PySCF, in a triple-zeta basis with diffuse functions (quadruple zeta for CCSD(T)), on ωB97X-D3(BJ) structures, with a shared spin–orbit shift and, unless the value is vertical, zero-point energy. A member may never have been made. Each ion has the lowest form that any start reached. Other isomers weren't searched for, and may lie lower. The check that follows covers only the members that are marked as within it. On 16 measured thresholds of dissociative ionisation (of halomethanes, three hydrides and three carbonyls), ωB97M-V is off by a mean of 0.25 eV (2.1%), which passes the limit of 3% that was set beforehand, as do its trends."], "members": [{"member": "e⁻ + HfCl2 → HfCl⁺ + Cl + 2 e⁻", "note": "In the reference determinant of CCSD(T), HfCl2 is a mixture of spins (⟨S²⟩ is 0.51, against 0.00 for a pure singlet), which makes CCSD(T) and B2GP-PLYP-D3(BJ) less sure. In ωB97M-V, HfCl⁺ is a mixture of spins (⟨S²⟩ is 0.39, against 0.00 for a pure singlet), and no energy is corrected for that.", "ωB97M-V": 12.24, "PBE0-D3(BJ)": 12.17, "r²SCAN-D4": 12.23, "B2GP-PLYP-D3(BJ)": 12.21, "CCSD(T)": 12.23}, {"member": "e⁻ + HfCpCl2 → HfCpCl⁺ + Cl + 2 e⁻", "ωB97M-V": 11.74, "PBE0-D3(BJ)": 11.67, "r²SCAN-D4": 11.81, "B2GP-PLYP-D3(BJ)": 11.75, "CCSD(T)": 11.77}, {"member": "e⁻ + HfCp2Cl2 → HfCp2Cl⁺ + Cl + 2 e⁻", "ωB97M-V": 10.55, "PBE0-D3(BJ)": 10.48, "r²SCAN-D4": 10.6, "B2GP-PLYP-D3(BJ)": 10.58}], "agreement": {"margin": 0.05, "all methods": {"on_each_member's_sign": {"agree": 3, "disagree": 0}, "on_each_pair's_order": {"agree": 3, "disagree": 0}}, "PBE0-D3(BJ) against ωB97M-V": {"on_each_member's_sign": {"agree": 3, "disagree": 0}, "on_each_pair's_order": {"agree": 3, "disagree": 0}, "mean_difference": -0.07, "mean_absolute_difference_as_percent_of_the_mean_size": 0.6, "mean_absolute_difference_in_changes_between_members_as_percent_of_their_mean_size": 0.0}, "r²SCAN-D4 against ωB97M-V": {"on_each_member's_sign": {"agree": 3, "disagree": 0}, "on_each_pair's_order": {"agree": 3, "disagree": 0}, "mean_difference": 0.0367, "mean_absolute_difference_as_percent_of_the_mean_size": 0.4, "mean_absolute_difference_in_changes_between_members_as_percent_of_their_mean_size": 4.7}, "B2GP-PLYP-D3(BJ) against ωB97M-V": {"on_each_member's_sign": {"agree": 3, "disagree": 0}, "on_each_pair's_order": {"agree": 3, "disagree": 0}, "mean_difference": 0.00333, "mean_absolute_difference_as_percent_of_the_mean_size": 0.2, "mean_absolute_difference_in_changes_between_members_as_percent_of_their_mean_size": 3.6}, "CCSD(T) against ωB97M-V": {"on_each_member's_sign": {"agree": 2, "disagree": 0}, "on_each_pair's_order": {"agree": 1, "disagree": 0}, "mean_difference": 0.01, "mean_absolute_difference_as_percent_of_the_mean_size": 0.2, "mean_absolute_difference_in_changes_between_members_as_percent_of_their_mean_size": 8.0}}}, {"quantity": "the threshold at 0 K of dissociative attachment, with the electron on what remains, in eV", "methods_and_checks": ["A threshold is the least energy that an electron has to bring for the parts at rest, with no barrier or resonance calculated, and a negative one means that the step gives out energy. Single points in PySCF, in a triple-zeta basis with diffuse functions (quadruple zeta for CCSD(T)), on ωB97X-D3(BJ) structures, with a shared spin–orbit shift and, unless the value is vertical, zero-point energy. A member may never have been made. Each ion has the lowest form that any start reached. Other isomers weren't searched for, and may lie lower. Thresholds of attachment aren't checked against measurements."], "members": [{"member": "e⁻ + HfCl2 → HfCl⁻ + Cl", "note": "In the reference determinant of CCSD(T), HfCl2 is a mixture of spins (⟨S²⟩ is 0.51, against 0.00 for a pure singlet), which makes CCSD(T) and B2GP-PLYP-D3(BJ) less sure.", "ωB97M-V": 4.93, "PBE0-D3(BJ)": 4.74, "r²SCAN-D4": 4.8, "B2GP-PLYP-D3(BJ)": 4.88, "CCSD(T)": 4.78}, {"member": "e⁻ + HfCpCl2 → HfCpCl⁻ + Cl", "ωB97M-V": 4.56, "PBE0-D3(BJ)": 4.62, "r²SCAN-D4": 4.68, "B2GP-PLYP-D3(BJ)": 4.57, "CCSD(T)": 4.42}, {"member": "e⁻ + HfCp2Cl2 → HfCp2Cl⁻ + Cl", "ωB97M-V": 4.28, "PBE0-D3(BJ)": 4.18, "r²SCAN-D4": 4.16, "B2GP-PLYP-D3(BJ)": 4.24}], "agreement": {"margin": 0.05, "all methods": {"on_each_member's_sign": {"agree": 3, "disagree": 0}, "on_each_pair's_order": {"agree": 3, "disagree": 0}}, "PBE0-D3(BJ) against ωB97M-V": {"on_each_member's_sign": {"agree": 3, "disagree": 0}, "on_each_pair's_order": {"agree": 3, "disagree": 0}, "mean_difference": -0.0767, "mean_absolute_difference_as_percent_of_the_mean_size": 2.5, "mean_absolute_difference_in_changes_between_members_as_percent_of_their_mean_size": 38.5}, "r²SCAN-D4 against ωB97M-V": {"on_each_member's_sign": {"agree": 3, "disagree": 0}, "on_each_pair's_order": {"agree": 3, "disagree": 0}, "mean_difference": -0.0433, "mean_absolute_difference_as_percent_of_the_mean_size": 2.7, "mean_absolute_difference_in_changes_between_members_as_percent_of_their_mean_size": 38.5}, "B2GP-PLYP-D3(BJ) against ωB97M-V": {"on_each_member's_sign": {"agree": 3, "disagree": 0}, "on_each_pair's_order": {"agree": 3, "disagree": 0}, "mean_difference": -0.0267, "mean_absolute_difference_as_percent_of_the_mean_size": 0.7, "mean_absolute_difference_in_changes_between_members_as_percent_of_their_mean_size": 9.2}, "CCSD(T) against ωB97M-V": {"on_each_member's_sign": {"agree": 2, "disagree": 0}, "on_each_pair's_order": {"agree": 1, "disagree": 0}, "mean_difference": -0.145, "mean_absolute_difference_as_percent_of_the_mean_size": 3.1, "mean_absolute_difference_in_changes_between_members_as_percent_of_their_mean_size": 2.7}}}]}